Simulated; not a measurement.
{"formula": "Mn2Pt5Zn", "space_group": "Pbam", "property": "relaxed structure and formation energy", "method": {"name": "r²SCAN", "program": "our DFT code", "known_error": "On magnetic metals in our tests, it missed measured formation enthalpies by 0.08 eV per atom and volumes by 2% on average. Its competing phases and elements may have used any of our builds. Put on one zero, their energies agreed within 0.13 meV per atom in nine of ten, but about one magnetic run in fifty ended in another state."}, "notes": ["A learned potential took the relaxation's first steps, and DFT finished it. No distortion of lower symmetry was looked for, except any that an order of spins or orbitals brings, so the crystal may be unstable against one.", "The values with spin–orbit coupling rest on a further run, with no atom moved and the spins started along c. All the others leave it out. In our tests on six compounds, our DFT code and VASP differed by 0.01 eV per atom on average in the coupling's effect on the formation energy.", "The hull is built from a list of measured and predicted phases of these elements, in the same method. Most of those were relaxed by a learned potential and then loosely by DFT, which in a few left the potential's cell as it was.", "In our tests the cohesive energies of 22 transition metals missed by 0.4 eV per atom on average, and a compound carries its elements' errors in proportion.", "The states at the Fermi level are averaged over about 0.1 eV.", "A label such as Pt1 counts that element's sites, in the structure's order.", "The formation energy is relative to antiferromagnetic δ-Mn (lower in r²SCAN than its usual form), fcc Pt and hcp Zn.", "Our list of phases has no other structure of this formula, so none was compared.", "r²SCAN can give a metal moments that are too large, or that the real one lacks, and can choose the wrong order."], "structure": {"cell": {"a": 5.476, "b": 10.893, "c": 3.951}, "sites": [["Mn", "4g", 0.2208, 0.1316, 0], ["Pt", "2b", 0, 0, 0.5], ["Pt", "4g", 0.2233, 0.384, 0], ["Pt", "4h", 0.031, 0.745, 0.5], ["Zn", "2d", 0, 0.5, 0.5]], "relaxed_in": "r²SCAN", "before_relaxation": {"source": "a calculated one from the Alexandria database", "space_group": "Pbam", "cell": {"a": 5.518, "b": 10.979, "c": 3.959}, "sites": [["Mn", "4g", 0.2242, 0.1309, 0], ["Pt", "2b", 0, 0, 0.5], ["Pt", "4g", 0.2264, 0.3828, 0], ["Pt", "4h", 0.027, 0.7457, 0.5], ["Zn", "2d", 0, 0.5, 0.5]]}}, "values": {"formation_energy_eV_per_atom": -0.603, "energy_above_hull_meV_per_atom": 4, "cohesive_energy_eV_per_atom": 5.14, "band_gap_eV": 0.0, "states_at_fermi_level_per_eV_per_atom": 0.39, "unenhanced_sommerfeld_coefficient_mJ_per_K2_per_mol_of_atoms": 0.91, "density_g_per_cm3": 16.21, "volume_Å3_per_atom": 14.73, "magnetic_order": "ferromagnetic", "kind_of_order_is_decided_in_this_method": true, "net_moment_μB_per_formula_unit": 8.88, "formation_energy_with_spin_orbit_eV_per_atom": -0.577, "band_gap_with_spin_orbit_eV": 0.0, "states_at_fermi_level_with_spin_orbit_per_eV_per_atom": 0.39, "dimensions_of_bonding": 3, "is_polar": false, "nearest_neighbours_Å": {"Pt–Zn": 2.64, "Mn–Pt": 2.7}, "neighbours": {"Mn": "10 Pt at 2.70 to 2.76 Å and 2 Zn at 2.88 Å [cuboctahedron]", "Pt1": "4 Mn at 2.72 Å, 2 Zn at 2.74 Å and 6 Pt (2 at 2.78 and 4 at 2.79 Å) [cuboctahedron]", "Pt2": "2 Zn at 2.64 Å, 4 Mn at 2.71 to 2.76 Å and 6 Pt (2 at 2.79, 2 at 2.80 and 2 at 2.83 Å) [cuboctahedron]", "Pt3": "1 Zn at 2.67 Å, 4 Mn (2 at 2.70 and 2 at 2.76 Å) and 7 Pt at 2.74 to 2.83 Å [cuboctahedron]", "Zn": "8 Pt (4 at 2.64, 2 at 2.67 and 2 at 2.74 Å) and 4 Mn at 2.88 Å [cuboctahedron]"}, "shortest_distances_of_other_pairs_Å": {"Mn–Mn": 3.75, "Zn–Zn": 3.95}, "lowest_mixture_of_other_formulas": [{"formula": "Mn3Pt5", "space_group": "Cmmm", "share_of_atoms": 0.5, "formation_energy_eV_per_atom": -0.642, "structure_is_by_analogy": true}, {"formula": "MnPt3", "space_group": "Pm-3m", "share_of_atoms": 0.25, "formation_energy_eV_per_atom": -0.515, "structure_is_from": "the Materials Project"}, {"formula": "PtZn", "space_group": "P4/mmm", "share_of_atoms": 0.25, "formation_energy_eV_per_atom": -0.632, "structure_is_from": "the Materials Project"}], "energy_above_that_mixture_meV_per_atom": 4}, "notes_on_the_results": {"notes": ["The relaxed crystal is itself among the listed phases, one from Alexandria."]}, "run_times": {"relaxation_and_ground_state": ["The learned potential PET-OMat, first guess at the structure, which DFT may not use (16 atoms): 13 s on 4 vCPUs (AMD EPYC).", "Our DFT code, r²SCAN single point (16 atoms, 48 k-points, spin-polarised): 15 s on 4 vCPUs (AMD EPYC).", "Our DFT code, r²SCAN single point, 19 runs (spin-polarised): from 9 s (16 atoms, 180 k-points, light settings) to 71 s (64 atoms, 48 k-points, light settings) on 16 vCPUs, summing to 8.7 min.", "Our DFT code, r²SCAN relaxation, 2 runs (spin-polarised): 21 s (16 atoms, 180 k-points, 5 steps) and 73 s (32 atoms, 90 k-points, 4 steps) on 16 vCPUs.", "Our DFT code, r²SCAN single point with band energies (16 atoms, 400 k-points, bands at 183 k-points, spin-polarised): 52 s on 16 vCPUs (AMD EPYC).", "Our DFT code, r²SCAN single point with density of states (16 atoms, 108 k-points, 864-point k-mesh for the density of states, spin-polarised): 67 s on 16 vCPUs (Intel Xeon).", "Our DFT code, r²SCAN+SOC single point with density of states (16 atoms, 108 k-points, 864-point k-mesh for the density of states): 2.5 min on 16 vCPUs (Intel Xeon).", "Together these used 4.0 vCPU-hours."]}}